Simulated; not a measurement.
{"formula": "C22H15ClN2", "space_group": "P-1", "property": "refractive index and optical absorption", "method": {"name": "r²SCAN+rVV10 by independent particles, moved to HSE06's gap, without excitons, local fields, phonons or spin–orbit coupling", "program": "dft", "known_error": "In our tests on three crystals of molecules or rare-gas atoms the refractive index was 6 to 9% too high, partly because their relaxed cells are denser than the measured ones."}, "notes": ["Local fields, which are strong in a molecule or a molecular ion, would lower the index most along its bonds, and can halve the birefringence.", "The onsets rest on HSE06's gap, which is too narrow in such crystals, and leave out excitons, which lower a real edge and so take back much of that error, or reverse it. In our two tests, that gap lay 0.3 and 0.4 eV above the measured edge of absorption.", "Coordinates of k are in the reciprocal axes of the conventional cell.", "The remaining notes are on the crystal's structure and ground state.", "In a crystal of molecules, the gap in r²SCAN+rVV10 was typically 35 to 45% narrower than by G₀W₀ in our tests."], "structure": {"cell": {"a": 8.442, "b": 10.098, "c": 10.643, "alpha": 110.88, "beta": 90.3, "gamma": 107.44}, "sites": [["C", "2i", 0.0012, 0.4625, 0.1885], ["C", "2i", 0.0325, 0.5799, 0.3127], ["C", "2i", 0.035, 0.9616, 0.1976], ["C", "2i", 0.0551, 0.8287, 0.7872], ["C", "2i", 0.0805, 0.9622, 0.7676], ["C", "2i", 0.0843, 0.2308, 0.1564], ["C", "2i", 0.1154, 0.3744, 0.1324], ["C", "2i", 0.1245, 0.2473, 0.5709], ["C", "2i", 0.1506, 0.5493, 0.8798], ["C", "2i", 0.1746, 0.0178, 0.1406], ["C", "2i", 0.1742, 0.6424, 0.4186], ["C", "2i", 0.1966, 0.1501, 0.1202], ["C", "2i", 0.2115, 0.4376, 0.7948], ["C", "2i", 0.2283, 0.5483, 0.4656], ["C", "2i", 0.2268, 0.6479, 0.0103], ["C", "2i", 0.2597, 0.7968, 0.4744], ["C", "2i", 0.2638, 0.2082, 0.5801], ["C", "2i", 0.3537, 0.3962, 0.8048], ["C", "2i", 0.3615, 0.6073, 0.568], ["C", "2i", 0.3807, 0.2823, 0.6987], ["C", "2i", 0.3914, 0.8556, 0.5777], ["C", "2i", 0.4415, 0.761, 0.6256], ["H", "2i", 0.0169, 0.8576, 0.2126], ["H", "2i", 0.0331, 0.1959, 0.4817], ["H", "2i", 0.1095, 0.3474, 0.0226], ["H", "2i", 0.1455, 0.7695, 0.7588], ["H", "2i", 0.1633, 0.4286, 0.4223], ["H", "2i", 0.1914, 1.0072, 0.726], ["H", "2i", 0.2445, 0.4459, 0.1742], ["H", "2i", 0.223, 0.8698, 0.4346], ["H", "2i", 0.2648, 0.9591, 0.1115], ["H", "2i", 0.2839, 0.121, 0.4934], ["H", "2i", 0.4024, 0.5333, 0.6035], ["H", "2i", 0.4419, 0.457, 0.8962], ["H", "2i", 0.4561, 0.9755, 0.6213], ["H", "2i", 0.4562, 0.193, 0.2935], ["H", "2i", 0.4915, 0.2512, 0.7063], ["N", "2i", 0.0968, 0.3595, 0.6776], ["N", "2i", 0.2911, 0.7278, 0.1191], ["Cl", "2i", 0.3719, 0.2147, 0.0461]], "relaxed_in": "r²SCAN+rVV10", "starting_structure": "a measured one from the Crystallography Open Database"}, "values": {"refractive_index_at_long_wavelengths": 1.89, "electronic_permittivity": 3.55, "refractive_index_at_589_nm": 1.97, "refractive_index_at_589_nm_by_polarisation": {"at 40° from c": 1.77, "at 50° from a": 2.03, "at 39° from b": 2.1}, "birefringence_at_long_wavelengths": 0.256, "birefringence_at_589_nm": 0.327, "abbe_number": 12, "onset_of_direct_absorption_at_1_per_μm_eV": 3.42, "onset_above_band_gap_eV": 0.04, "onset_of_direct_absorption_at_10_per_μm_eV": 3.47, "direct_absorption_at_589_nm_per_μm": 0, "efficiency_of_an_ideal_solar_cell_0.5_μm_thick_by_direct_absorption_percent": 1.6}, "ground_state": {"method": "r²SCAN+rVV10", "program": "dft", "energy_above_hull_meV_per_atom": 237, "magnetic_order": "none"}, "notes_on_the_results": {"notes": ["Every transition is moved up by 0.64 eV, which makes the least direct gap 3.42 eV, as in HSE06. The band gap in HSE06 is 3.37 eV, and without phonons nothing is absorbed between the two.", "The transition across r²SCAN+rVV10's least direct gap, at a point near k = (0.44, 0.32, −0.52), is weak: its Kane energy 2|p|²/m is 0.56 eV, as a mean over polarisations. The first transition at that point whose mean Kane energy is 1 eV or more lies 0.40 eV higher. But absorption is strong just above that gap, so the transition across the least direct gap doesn't describe the edge.", "Some polarisation reaches 1 per μm at 3.42 eV, and at 4.05 eV all of them do, a spread of 0.64 eV. The first polarisation lies at 46° from a and the last at 43° from b, 88° apart.", "Up to 10 eV, the mean ε₂, smoothed by 0.1 eV, has 6 peaks, of which the lowest in energy and the most prominent are 2.8 at 4.1 eV, 3.0 at 4.7 eV, 6.1 at 5.9 eV and 2.1 at 8.6 eV.", "The remaining notes are on the crystal's structure and ground state.", "Its volume ends 7% smaller than in the measured structure from which it began. The calculation leaves out thermal and zero-point expansion."]}, "run_times": {"this_property": ["HSE06 single point with band energies (80 atoms, 12 k-points, bands at 8 k-points): 54 s on 32 vCPUs (Intel Xeon).", "r²SCAN+rVV10 single point with independent-particle optics (80 atoms, 24 k-points, 12-point k-mesh for the optics, 314 bands, k·p interpolation between the k-points): 1.7 min on 16 vCPUs (Intel Xeon).", "r²SCAN+rVV10 single point with independent-particle optics (80 atoms, 24 k-points, 1 k-point for the optics, 112 empty bands): 21 s on 16 vCPUs (AMD EPYC).", "Together these used 61 vCPU-minutes."]}}